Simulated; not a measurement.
{"step": "CH3CH* → CH3* + CH*", "face": "Al₃Ti(110)", "about": "Part of a network of reactions for the thermal atomic layer deposition of Al3Ti on itself. The slab was cut from the crystal at rev-vdW-DF2's lattice (a = 3.833, c = 8.610 Å), and is 8.1 Å thick, with its lowest 57% of atoms held and Al outermost. In rev-vdW-DF2 it had the lowest surface energy of 23 endings of 9 low-index faces that aren't polar, each in its smallest cell, at chemical potentials midway between those of the film's equilibria with its two neighbouring solids. In rev-vdW-DF2's tests of this slab with Cl, CO and an adatom, a finer k-mesh than the energies' moved an energy of adsorption by up to 0.03 eV (1.9%), a wider cell (where the site was the same) by 0.007 eV (0.5%), and more held layers by 0.07 eV (4.5%), where the percentages are of those energies' mean size.", "method": "Plane-wave PAW DFT in our DFT code. rev-vdW-DF2 made the structures and vibrations, from starts that learned potentials proposed, and r²SCAN+rVV10, optB88-vdW and RPBE are single points on those structures. optB88-vdW is close kin to rev-vdW-DF2, so their agreement shows little, and RPBE has no dispersion, so it binds large fragments too weakly. A star marks what is adsorbed. Each fragment is alone in its cell on a clean face, where a film that grows is crowded and rough. Energies are electronic, with no zero-point energy unless they say so. The slab is Al66Ti18, with its lowest 48 atoms held, in a cell of 1.40 nm² by 25 Å, with a dipole correction. Its k-mesh is 2×2 shifted for structures and 3×3 shifted for energies, which are extrapolated from a Gaussian smearing of 0.2 eV. Each energy had a search for lower electronic states. rev-vdW-DF2's also tested for a magnet, and the other methods have spin only where it found one. Wavenumbers are with the slab held still, so by the reduced mass the stretch of a bond to one of its atoms is too low, by up to about half where that atom is much the lighter. Reactants and products are each at their lowest found, and apart, from runs that aren't among those timed here. Atoms count as bonded within 1.22 times the sum of their covalent radii plus 0.1 Å, and hollows of different stacking aren't told apart.", "search": "The learned potential PET-MAD began 18 scans and 40 guesses with the bonds half made, and refined the lowest, which it also tried at 24 other places. Another learned potential climbed from 32 copies of the lowest tops. DFT tried 1 of the lowest paths, and a lower one may exist. Moves between sites and conformers are taken to be faster than the step. One calculator jumped between all these structures, which is the likely cause of any warning on its trajectory's energy.", "known_errors": ["Against 15 barriers of small molecules on Ru, Rh, Ir and NiAl, derived from measurements (three are those of functionals that match molecular beams, one of them RPBE), the mean absolute error was 0.41 eV (46% of the mean size) in rev-vdW-DF2, 0.50 (55%) in r²SCAN+rVV10, 0.35 (39%) in optB88-vdW and 0.16 (18%) in RPBE. On average rev-vdW-DF2 put the 7 from the gas 0.56 eV (77%) too low, the 5 splittings on the surface 0.29 eV (31%) too low and the 3 recombinations 0.28 eV (22%) too high. In rev-vdW-DF2, 29 differences between them of over 0.2 eV (0.87 on average) were 58% off, and 86% had the right sign. So rev-vdW-DF2 missed our pass mark (0.2 eV and 25%, with differences under 50% off and 85% right in sign). RPBE met it. Trends between faces are barely tested. No measured case had a halogen, a precursor or a large ligand, or was on Mo or a silicide.", "A random 162 steps were searched again on PET-MAD alone, about three times as hard and from another seed. In rev-vdW-DF2 its top was over 0.1 eV lower (about 14% of a typical barrier) in 24, and that much higher in 11. Only 10 of the lower ones were converged saddles that lead to the products, and those were at most 0.5 eV lower.", "As a test of the program alone, VASP made r²SCAN+rVV10 single points on the same structures for 1099 steps of smaller fragments without spin. Its barriers differed from our DFT code's by a mean 0.004 eV (0.6% of their mean size), and by at most 0.03."], "outcome": "The top is a saddle that was converged on DFT's forces, with a negative curvature along its mode. DFT relaxations from its two sides gave the structures before and after it. Those could stop at 0.05 eV/Å, so either may be a shelf and no true minimum.", "top_above_the_reactants_eV": {"rev-vdW-DF2": 1.35, "r²SCAN+rVV10": 1.38, "optB88-vdW": 1.32, "RPBE": 1.39, "range": "0.07 eV, 5% of their mean size (0.06 eV without RPBE)"}, "reaction_energy_eV": {"rev-vdW-DF2": 0.15, "r²SCAN+rVV10": 0.13, "optB88-vdW": 0.12, "RPBE": 0.17, "range": "0.05 eV, 35% of their mean size (0.03 eV without RPBE)", "signs": "agree"}, "rates": {"about": "By transition-state theory, at kT/h over the highest in free energy of the top and the two sides, with no tunnelling, diffusion or count of equivalent paths. Where two fragments meet, a constant is per site, and is to be multiplied by both coverages. The adsorbate's atoms vibrate harmonically on a rigid slab, with imaginary modes and those under 50 cm⁻¹ raised to that, which understates the entropy of what is loosely bound.", "°C": [200, 300, 400], "forward": {"rev-vdW-DF2_zero_point_change_to_the_top_eV": -0.08, "rev-vdW-DF2_prefactor_over_the_top_at_300_°C_per_s": "7.5e+12", "log10_rate_constant_per_s": {"rev-vdW-DF2": [-0.7, 1.7, 3.4], "r²SCAN+rVV10": [-1.0, 1.5, 3.2], "optB88-vdW": [-0.5, 1.9, 3.6], "RPBE": [-1.1, 1.4, 3.2], "range": [0.6, 0.5, 0.4], "range_without_RPBE": [0.5, 0.4, 0.4]}}, "backward": {"rev-vdW-DF2_zero_point_change_to_the_top_eV": 0.02, "rev-vdW-DF2_prefactor_over_the_top_at_300_°C_per_s": "1.0e+12", "log10_rate_constant_per_s": {"rev-vdW-DF2": [-1.0, 1.3, 2.9], "r²SCAN+rVV10": [-1.5, 0.9, 2.5], "optB88-vdW": [-1.0, 1.2, 2.8], "RPBE": [-1.1, 1.2, 2.8], "range": [0.5, 0.4, 0.4], "range_without_RPBE": [0.5, 0.4, 0.4]}}}, "in_rev-vdW-DF2": {"apart": {"CH3CH*": "C to 2 Al and 1 Ti; H to 1 Ti", "CH3*": "C to 1 Al", "CH*": "C to 3 Al and 1 Ti"}, "along_the_path": {"before": {"eV_against_the_top_on_the_structures_mesh": -1.34, "parting_C1–C3_Å": 1.54, "bonded": "C to 2 Al and 1 Ti; H to 1 Ti"}, "top": {"eV_against_the_top_on_the_structures_mesh": 0.0, "parting_C1–C3_Å": 2.17, "bonded": "C to 2 Al and 1 Ti; C to 1 Al"}, "after": {"eV_against_the_top_on_the_structures_mesh": -1.05, "parting_C1–C3_Å": 3.2, "bonded": "C to 2 Al and 1 Ti; C to 1 Al"}}, "at_the_top": {"bonds_to_the_slab_Å": {"C1–Al(s)": [1.94, 2.03], "C1–Ti(s)": [2.25], "C3–Al(s)": [2.17]}, "own_bonds_Å": {"C1–H2": 1.09, "C3–H4": 1.1, "C3–H5": 1.1, "C3–H6": 1.09}, "bader_charge_e": -1.76, "bader_charges_e": {"C1": -1.49, "H2": 0.05, "C3": -0.41, "H4": 0.02, "H5": 0.02, "H6": 0.04}, "work_function_eV": {"clean": 4.3, "with_it": 4.1}, "d_band_centre_of_the_bonded_atoms_when_clean_eV": 1.23, "largest_move_of_a_slab_atom_Å": 0.3, "wavenumbers_cm-1": "519i 94 149 201 331 440 500 603 667 735 932 1120 1367 1414 2917 3023 3069 3095", "structure_Å": "C1 0.00 0.00 0.79; H2 -0.20 0.71 1.59; C3 1.28 -0.97 2.25; H4 1.70 -1.99 2.27; H5 2.03 -0.23 2.58; H6 0.40 -0.95 2.88; Ti(s) 0.21 1.09 -1.16; Al(s) -1.38 -1.19 0.12; Al(s) 1.62 -1.01 0.11"}}, "run_times": ["a search for a fragment's poses with the learned potential PET-MAD (90 atoms): 147 s on 16 vCPUs (AMD EPYC).", "a search for a step's saddles with the learned potential PET-MAD (90 atoms): 1,367 s on 16 vCPUs (AMD EPYC).", "rev-vdW-DF2 search for a saddle and its ends in our DFT code, with the learned potential PET-MAD choosing the steps (90 atoms): 639 s on 16 vCPUs (Intel Xeon).", "rev-vdW-DF2 relaxation of a slab in our DFT code (84 atoms): 22 s on 16 vCPUs (AMD EPYC).", "rev-vdW-DF2 single point on a slab in our DFT code, with a search for lower electronic states, 3 runs (84 to 90 atoms): 16 to 251 s each on 16 vCPUs (AMD EPYC).", "r²SCAN+rVV10 single point on a slab in our DFT code, with a search for lower electronic states, 2 runs (84 to 90 atoms): 87 to 133 s each on 16 vCPUs (AMD EPYC).", "optB88-vdW single point on a slab in our DFT code, with a search for lower electronic states, 2 runs (84 to 90 atoms): 23 to 40 s each on 16 vCPUs (AMD EPYC).", "RPBE single point on a slab in our DFT code, with a search for lower electronic states, 2 runs (84 to 90 atoms): 21 to 31 s each on 16 vCPUs (AMD EPYC).", "searches for saddles and their ends with a learned potential, and not DFT (90 atoms): 9 s on one shared H100.", "rev-vdW-DF2 force constants of an adsorbate by finite differences in our DFT code (90 atoms): 446 s on 16 vCPUs (AMD EPYC)."]}